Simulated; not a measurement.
{"step": "Ni(CH2CHCH2)2* → Ni(CH2CHCH2)(CH2CHCH)* + H*", "face": "NiAl(100)", "about": "Part of a network of reactions for the thermal atomic layer deposition of NiAl on itself. The slab was cut from the crystal at rev-vdW-DF2's lattice (a = 2.881 Å), and is 8.6 Å thick, with its lowest 57% of atoms held and Al outermost. In rev-vdW-DF2 its surface energy is 26% above that of the lowest face that was tried, (110), at chemical potentials midway between those of the film's equilibria with its two neighbouring solids. In rev-vdW-DF2's tests of this slab with Cl, CO and an adatom, a finer k-mesh than the energies' moved an energy of adsorption by up to 0.02 eV (1.4%), a wider cell (where the site was the same) by 0.007 eV (0.4%), and more held layers by 0.03 eV (1.9%), where the percentages are of those energies' mean size.", "method": "Plane-wave PAW DFT in our DFT code. rev-vdW-DF2 made the structures and vibrations, from starts that learned potentials proposed, and r²SCAN+rVV10, optB88-vdW and RPBE are single points on those structures. optB88-vdW is close kin to rev-vdW-DF2, so their agreement shows little, and RPBE has no dispersion, so it binds large fragments too weakly. A star marks what is adsorbed. Each fragment is alone in its cell on a clean face, where a film that grows is crowded and rough. Energies are electronic, with no zero-point energy unless they say so. The slab is Al48Ni36, with its lowest 48 atoms held, in a cell of 1.00 nm² by 25 Å, with a dipole correction. Its k-mesh is 2×2 shifted for structures and 3×3 shifted for energies, which are extrapolated from a Gaussian smearing of 0.2 eV. Each energy had a search for lower electronic states. rev-vdW-DF2's also tested for a magnet, and the other methods have spin only where it found one. Wavenumbers are with the slab held still, so by the reduced mass the stretch of a bond to one of its atoms is too low, by up to about half where that atom is much the lighter. Reactants and products are each at their lowest found, and apart, from runs that aren't among those timed here. For a metal complex that any cycle doses, a whole silane, H2, O2, O3 and N2O, that is only among the forms in which it lands from the gas. Free molecules and solids were relaxed in rev-vdW-DF2 too, in cells and meshes of their own, and each method has one cutoff for them and the slab. Atoms count as bonded within 1.22 times the sum of their covalent radii plus 0.1 Å, and hollows of different stacking aren't told apart.", "search": "The learned potential PET-MAD began 18 scans and 40 guesses with the bonds half made, and refined the lowest, which it also tried at 24 other places. Another learned potential climbed from 32 copies of the lowest tops. DFT tried 3 of the lowest paths, and a lower one may exist. Moves between sites and conformers are taken to be faster than the step. One calculator jumped between all these structures, which is the likely cause of any warning on its trajectory's energy.", "known_errors": ["Against 15 barriers of small molecules on Ru, Rh, Ir and NiAl, derived from measurements (three are those of functionals that match molecular beams, one of them RPBE), the mean absolute error was 0.41 eV (46% of the mean size) in rev-vdW-DF2, 0.50 (55%) in r²SCAN+rVV10, 0.35 (39%) in optB88-vdW and 0.16 (18%) in RPBE. On average rev-vdW-DF2 put the 7 from the gas 0.56 eV (77%) too low, the 5 splittings on the surface 0.29 eV (31%) too low and the 3 recombinations 0.28 eV (22%) too high. In rev-vdW-DF2, 29 differences between them of over 0.2 eV (0.87 on average) were 58% off, and 86% had the right sign. So rev-vdW-DF2 missed our pass mark (0.2 eV and 25%, with differences under 50% off and 85% right in sign). RPBE met it. Trends between faces are barely tested. No measured case had a halogen, a precursor or a large ligand, or was on Mo or a silicide.", "In all 26 whole reactions that were checked against tabulated enthalpies (of metal halides, carbonyls and RuO₄), all four methods put the way from the gaseous precursor to the film too far uphill, by a mean 1.6 to 1.9 eV a molecule (47% to 57% of the mean size). Their spread doesn't show this error, and how it's shared among the steps is unknown.", "A random 162 steps were searched again on PET-MAD alone, about three times as hard and from another seed. In rev-vdW-DF2 its top was over 0.1 eV lower (about 14% of a typical barrier) in 24, and that much higher in 11. Only 10 of the lower ones were converged saddles that lead to the products, and those were at most 0.5 eV lower.", "As a test of the program alone, VASP made r²SCAN+rVV10 single points on the same structures for 1099 steps of smaller fragments without spin. Its barriers differed from our DFT code's by a mean 0.004 eV (0.6% of their mean size), and by at most 0.03."], "outcome": "The top is a saddle that was converged on DFT's forces, with a negative curvature along its mode. DFT relaxations from its two sides gave the structures before and after it. Those could stop at 0.05 eV/Å, so either may be a shelf and no true minimum.", "top_above_the_reactants_eV": {"rev-vdW-DF2": 0.75, "r²SCAN+rVV10": 0.74, "optB88-vdW": 0.78, "RPBE": 0.81, "range": "0.07 eV, 9% of their mean size (0.04 eV without RPBE)"}, "top_above_the_free_molecule_eV": {"rev-vdW-DF2": -2.95, "r²SCAN+rVV10": -3.24, "optB88-vdW": -2.95, "RPBE": -1.31, "range": "1.93 eV, 74% of their mean size (0.29 eV without RPBE)", "signs": "agree"}, "reaction_energy_eV": {"rev-vdW-DF2": -0.74, "r²SCAN+rVV10": -0.78, "optB88-vdW": -0.82, "RPBE": -0.73, "range": "0.09 eV, 12% of their mean size (0.08 eV without RPBE)", "signs": "agree"}, "rates": {"about": "By transition-state theory, at kT/h over the highest in free energy of the top and the two sides, with no tunnelling, diffusion or count of equivalent paths. Where two fragments meet, a constant is per site, and is to be multiplied by both coverages. The adsorbate's atoms vibrate harmonically on a rigid slab, with imaginary modes and those under 50 cm⁻¹ raised to that, which understates the entropy of what is loosely bound.", "°C": [200, 300, 400], "forward": {"rev-vdW-DF2_zero_point_change_to_the_top_eV": -0.16, "rev-vdW-DF2_prefactor_over_the_top_at_300_°C_per_s": "1.5e+13", "log10_rate_constant_per_s": {"rev-vdW-DF2": [6.8, 7.9, 8.8], "r²SCAN+rVV10": [6.8, 8.0, 8.8], "optB88-vdW": [6.5, 7.7, 8.6], "RPBE": [6.2, 7.5, 8.4], "range": [0.6, 0.5, 0.4], "range_without_RPBE": [0.3, 0.3, 0.2]}}, "backward": {"rev-vdW-DF2_zero_point_change_to_the_top_eV": -0.02, "rev-vdW-DF2_prefactor_over_the_top_at_300_°C_per_s": "1.6e+13", "log10_rate_constant_per_s": {"rev-vdW-DF2": [-2.5, 0.3, 2.2], "r²SCAN+rVV10": [-2.8, 0.0, 2.0], "optB88-vdW": [-3.7, -0.7, 1.4], "RPBE": [-2.9, -0.1, 1.9], "range": [1.2, 1.0, 0.8], "range_without_RPBE": [1.2, 1.0, 0.8]}}, "from_the_gas": {"about": "Of an ideal gas that is trapped at every collision, and then either leaves or takes this step, on 15 sites a nm².", "collisions_per_site_and_s_at_10_Pa": [6800.0, 6200.0, 5700.0], "log10_chance_per_collision": {"rev-vdW-DF2": [0.0, 0.0, 0.0], "r²SCAN+rVV10": [0.0, 0.0, 0.0], "optB88-vdW": [0.0, 0.0, 0.0], "RPBE": [0.0, 0.0, 0.0], "range": [0.0, 0.0, 0.0], "range_without_RPBE": [0.0, 0.0, 0.0]}}}, "in_rev-vdW-DF2": {"apart": {"Ni(CH2CHCH2)2*": "Ni to 4 Al and 1 Ni; C to 1 Al (×5)", "Ni(CH2CHCH2)(CH2CHCH)*": "Ni to 4 Al and 1 Ni; C to 1 Al (×5)", "H*": "H to 1 Al"}, "along_the_path": {"before": {"eV_against_the_top_on_the_structures_mesh": -0.79, "parting_C10–H12_Å": 1.11, "bonded": "Ni to 4 Al and 1 Ni; C to 1 Al (×4)"}, "top": {"eV_against_the_top_on_the_structures_mesh": 0.0, "parting_C10–H12_Å": 1.62, "bonded": "Ni to 4 Al and 1 Ni; C to 1 Al (×5); H to 1 Al"}, "after": {"eV_against_the_top_on_the_structures_mesh": -0.67, "parting_C10–H12_Å": 2.94, "bonded": "Ni to 4 Al and 1 Ni; C to 1 Al (×4); H to 1 Al"}}, "at_the_top": {"bonds_to_the_slab_Å": {"Ni1–Al(s)": [2.37, 2.42, 2.46, 2.51], "Ni1–Ni(s)": [2.65], "C2–Al(s)": [2.35], "C7–Al(s)": [2.29], "C10–Al(s)": [2.0], "H12–Al(s)": [1.74], "C13–Al(s)": [2.51], "C15–Al(s)": [2.04]}, "own_bonds_Å": {"Ni1–C2": 2.17, "Ni1–C5": 1.94, "C2–C5": 1.44, "Ni1–C7": 2.23, "C5–C7": 1.45, "Ni1–C10": 2.31, "Ni1–C13": 2.19, "C10–C13": 1.46, "C13–C15": 1.54}, "bader_charge_e": -3.51, "bader_charges_e": {"Ni1": -0.63, "C2": -0.41, "C5": -0.09, "C7": -0.44, "C10": -0.65, "C13": -0.26, "C15": -0.67}, "work_function_eV": {"clean": 4.22, "with_it": 3.74}, "d_band_centre_of_the_bonded_atoms_when_clean_eV": -1.98, "largest_move_of_a_slab_atom_Å": 0.18, "wavenumbers_cm-1": "883i 107 116 140 146 165 172 184 205 218 302 325 335 416 442 448 518 560 617 658 742 755 807 843 870 876 942 948 960 966 1033 1101 1113 1135 1183 1186 1290 1329 1342 1355 1396 1411 2809 2861 2868 2922 2944 2953 3040 3058 3063", "structure_Å": "Ni1 0.00 0.00 1.29; C2 -0.48 1.80 2.40; H3 0.34 2.35 2.88; H4 -1.33 2.46 2.15; C5 -0.84 0.53 2.96; H6 -0.32 0.13 3.83; C7 -1.95 -0.19 2.36; H8 -2.84 0.43 2.17; H9 -2.21 -1.15 2.81; C10 2.25 -0.20 1.77; H11 2.41 0.53 2.58; H12 3.79 -0.70 1.68; C13 1.48 -1.37 2.16; H14 1.13 -1.36 3.20; C15 2.07 -2.77 1.89; H16 3.02 -2.77 2.48; H17 1.42 -3.54 2.33; Ni(s) -0.04 0.11 -1.35; Al(s) -0.38 2.10 0.07; Al(s) 2.03 0.52 -0.08; Al(s) -2.06 -0.35 0.08; Al(s) 0.38 -1.93 -0.03; Al(s) 4.37 -1.01 0.07; Al(s) 2.70 -3.42 0.06"}}, "run_times": ["a search for a fragment's poses with the learned potential PET-MAD (101 atoms): 1,590 s on 16 vCPUs (AMD EPYC).", "a search for a step's saddles with the learned potential PET-MAD (101 atoms): 1,846 s on 16 vCPUs (Intel Xeon).", "rev-vdW-DF2 search for a saddle and its ends in our DFT code, with the learned potential PET-MAD choosing the steps (101 atoms): 830 s on 16 vCPUs (Intel Xeon).", "rev-vdW-DF2 relaxation of a slab in our DFT code (84 atoms): 53 s on 16 vCPUs (Intel Xeon).", "rev-vdW-DF2 single point on a slab in our DFT code, with a search for lower electronic states, 3 runs (84 to 101 atoms): 25 to 516 s each on 16 vCPUs (AMD EPYC, Intel Xeon).", "r²SCAN+rVV10 single point on a slab in our DFT code, with a search for lower electronic states, 2 runs (84 to 101 atoms): 126 to 214 s each on 16 vCPUs (AMD EPYC, Intel Xeon).", "optB88-vdW single point on a slab in our DFT code, with a search for lower electronic states, 2 runs (84 to 101 atoms): 37 to 81 s each on 16 vCPUs (AMD EPYC).", "RPBE single point on a slab in our DFT code, with a search for lower electronic states, 2 runs (84 to 101 atoms): 44 to 58 s each on 16 vCPUs (AMD EPYC, Intel Xeon).", "searches for saddles and their ends with a learned potential, and not DFT (101 atoms): 23 s on one shared H100.", "rev-vdW-DF2 force constants of an adsorbate by finite differences in our DFT code, 3 runs (101 atoms): 448 to 672 s each on 16 vCPUs (AMD EPYC)."]}